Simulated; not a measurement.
{"step": "AlH(N(CH3)3)* → AlH* + N(CH3)3*", "face": "NiAl(110)", "about": "Part of a network of reactions for the thermal atomic layer deposition of NiAl on itself. The slab was cut from the crystal at rev-vdW-DF2's lattice (a = 2.881 Å), and is 6.2 Å thick, with its lowest 50% of atoms held and Al and Ni outermost. In rev-vdW-DF2 it had the lowest surface energy of 8 endings of 5 low-index faces that aren't polar, each in its smallest cell, at chemical potentials midway between those of the film's equilibria with its two neighbouring solids. In rev-vdW-DF2's tests of this slab with Cl, CO and an adatom, a finer k-mesh than the energies' moved an energy of adsorption by up to 0.02 eV (1.2%), a wider cell (where the site was the same) by 0.01 eV (1.1%), and more held layers by 0.04 eV (2.9%), where the percentages are of those energies' mean size.", "method": "Plane-wave PAW DFT in our DFT code. rev-vdW-DF2 made the structures and vibrations, from starts that learned potentials proposed, and r²SCAN+rVV10, optB88-vdW and RPBE are single points on those structures. optB88-vdW is close kin to rev-vdW-DF2, so their agreement shows little, and RPBE has no dispersion, so it binds large fragments too weakly. A star marks what is adsorbed. Each fragment is alone in its cell on a clean face, where a film that grows is crowded and rough. Energies are electronic, with no zero-point energy unless they say so. The slab is Al32Ni32, with its lowest 32 atoms held, in a cell of 0.94 nm² by 27.5 Å, with a dipole correction. Its k-mesh is 2×2 shifted for structures and 3×3 for energies, which are extrapolated from a Gaussian smearing of 0.2 eV. Each energy had a search for lower electronic states. rev-vdW-DF2's also tested for a magnet, and the other methods have spin only where it found one. Wavenumbers are with the slab held still, so by the reduced mass the stretch of a bond to one of its atoms is too low, by up to about half where that atom is much the lighter. Reactants and products are each at their lowest found, and apart, from runs that aren't among those timed here. Atoms count as bonded within 1.22 times the sum of their covalent radii plus 0.1 Å, and hollows of different stacking aren't told apart.", "search": "The learned potential PET-MAD began 18 scans and 40 guesses with the bonds half made, and refined the lowest, which it also tried at 24 other places. Another learned potential climbed from 32 copies of the lowest tops. DFT tried 3 of the lowest paths, and a lower one may exist. Moves between sites and conformers are taken to be faster than the step. One calculator jumped between all these structures, which is the likely cause of any warning on its trajectory's energy.", "known_errors": ["Against 15 barriers of small molecules on Ru, Rh, Ir and NiAl, derived from measurements (three are those of functionals that match molecular beams, one of them RPBE), the mean absolute error was 0.41 eV (46% of the mean size) in rev-vdW-DF2, 0.50 (55%) in r²SCAN+rVV10, 0.35 (39%) in optB88-vdW and 0.16 (18%) in RPBE. On average rev-vdW-DF2 put the 7 from the gas 0.56 eV (77%) too low, the 5 splittings on the surface 0.29 eV (31%) too low and the 3 recombinations 0.28 eV (22%) too high. In rev-vdW-DF2, 29 differences between them of over 0.2 eV (0.87 on average) were 58% off, and 86% had the right sign. So rev-vdW-DF2 missed our pass mark (0.2 eV and 25%, with differences under 50% off and 85% right in sign). RPBE met it. Trends between faces are barely tested. No measured case had a halogen, a precursor or a large ligand, or was on Mo or a silicide.", "In all 26 whole reactions that were checked against tabulated enthalpies (of metal halides, carbonyls and RuO₄), all four methods put the way from the gaseous precursor to the film too far uphill, by a mean 1.6 to 1.9 eV a molecule (47% to 57% of the mean size). Their spread doesn't show this error, and how it's shared among the steps is unknown.", "A random 162 steps were searched again on PET-MAD alone, about three times as hard and from another seed. In rev-vdW-DF2 its top was over 0.1 eV lower (about 14% of a typical barrier) in 24, and that much higher in 11. Only 10 of the lower ones were converged saddles that lead to the products, and those were at most 0.5 eV lower.", "As a test of the program alone, VASP made r²SCAN+rVV10 single points on the same structures for 1099 steps of smaller fragments without spin. Its barriers differed from our DFT code's by a mean 0.004 eV (0.6% of their mean size), and by at most 0.03."], "outcome": "The top is a saddle that was converged on DFT's forces, with a negative curvature along its mode. DFT relaxations from its two sides gave the structures before and after it. Those could stop at 0.05 eV/Å, so either may be a shelf and no true minimum.", "top_above_the_reactants_eV": {"rev-vdW-DF2": 0.64, "r²SCAN+rVV10": 0.76, "optB88-vdW": 0.61, "RPBE": 0.49, "range": "0.27 eV, 43% of their mean size (0.15 eV without RPBE)"}, "reaction_energy_eV": {"rev-vdW-DF2": 0.06, "r²SCAN+rVV10": 0.11, "optB88-vdW": 0.04, "RPBE": 0.22, "range": "0.18 eV, 167% of their mean size (0.07 eV without RPBE)", "signs": "agree"}, "rates": {"about": "By transition-state theory, at kT/h over the highest in free energy of the top and the two sides, with no tunnelling, diffusion or count of equivalent paths. Where two fragments meet, a constant is per site, and is to be multiplied by both coverages. The adsorbate's atoms vibrate harmonically on a rigid slab, with imaginary modes and those under 50 cm⁻¹ raised to that, which understates the entropy of what is loosely bound.", "°C": [200, 300, 400], "forward": {"rev-vdW-DF2_zero_point_change_to_the_top_eV": -0.06, "rev-vdW-DF2_prefactor_over_the_top_at_300_°C_per_s": "1.4e+13", "log10_rate_constant_per_s": {"rev-vdW-DF2": [7.0, 8.1, 8.9], "r²SCAN+rVV10": [5.7, 7.1, 8.0], "optB88-vdW": [7.3, 8.4, 9.1], "RPBE": [8.6, 9.4, 10.0], "range": [2.9, 2.3, 2.0], "range_without_RPBE": [1.6, 1.3, 1.1]}}, "backward": {"rev-vdW-DF2_zero_point_change_to_the_top_eV": -0.04, "rev-vdW-DF2_prefactor_over_the_top_at_300_°C_per_s": "2.1e+13", "log10_rate_constant_per_s": {"rev-vdW-DF2": [7.5, 8.5, 9.3], "r²SCAN+rVV10": [6.7, 7.9, 8.7], "optB88-vdW": [7.6, 8.6, 9.3], "RPBE": [10.8, 11.3, 11.6], "range": [4.1, 3.4, 2.9], "range_without_RPBE": [0.9, 0.7, 0.6]}}}, "in_rev-vdW-DF2": {"apart": {"AlH(N(CH3)3)*": "Al to 2 Al and 2 Ni", "AlH*": "Al to 2 Al and 2 Ni", "N(CH3)3*": "N to 1 Al"}, "along_the_path": {"before": {"eV_against_the_top_on_the_structures_mesh": -0.64, "parting_Al1–N6_Å": 2.11, "bonded": "Al to 2 Al and 2 Ni"}, "top": {"eV_against_the_top_on_the_structures_mesh": 0.0, "parting_Al1–N6_Å": 3.53, "bonded": "Al to 2 Al and 2 Ni"}, "after": {"eV_against_the_top_on_the_structures_mesh": -0.52, "parting_Al1–N6_Å": 4.04, "bonded": "Al to 2 Al and 2 Ni; N to 1 Al"}}, "at_the_top": {"bonds_to_the_slab_Å": {"Al1–Ni(s)": [2.34, 2.39], "Al1–Al(s)": [2.79, 2.8]}, "own_bonds_Å": {"C2–N6": 1.46, "N6–C7": 1.46, "N6–C11": 1.46, "Al1–H15": 1.59}, "bader_charge_e": 0.77, "bader_charges_e": {"Al1": 1.48, "C2": 0.33, "N6": -0.97, "C7": 0.32, "C11": 0.32}, "work_function_eV": {"clean": 4.89, "with_it": 4.39}, "d_band_centre_of_the_bonded_atoms_when_clean_eV": -1.53, "largest_move_of_a_slab_atom_Å": 0.09, "wavenumbers_cm-1": "49i 28 50 62 96 104 141 151 267 281 296 307 385 401 415 419 479 815 1020 1021 1033 1080 1085 1166 1249 1252 1386 1390 1416 1424 1429 1433 1449 1452 1457 1864 2819 2823 2835 2953 2963 2964 2997 3014 3016", "structure_Å": "Al1 0.00 0.00 1.78; C2 2.51 1.49 4.25; H3 2.98 1.62 5.25; H4 1.42 1.40 4.39; H5 2.71 2.40 3.66; N6 3.03 0.33 3.55; C7 4.48 0.44 3.38; H8 5.00 0.46 4.37; H9 4.86 -0.41 2.80; H10 4.73 1.36 2.84; C11 2.71 -0.91 4.25; H12 3.05 -1.77 3.65; H13 1.62 -1.00 4.39; H14 3.20 -0.97 5.24; H15 -0.22 0.03 3.35; Al(s) -1.78 1.17 -0.05; Al(s) 1.69 -1.28 -0.03; Ni(s) 0.77 1.11 -0.13; Ni(s) -0.85 -1.20 -0.10"}}, "run_times": ["a search for a fragment's poses with the learned potential PET-MAD (79 atoms): 429 s on 16 vCPUs (AMD EPYC).", "a search for a step's saddles with the learned potential PET-MAD (79 atoms): 1,249 s on 16 vCPUs (AMD EPYC).", "rev-vdW-DF2 search for a saddle and its ends in our DFT code, with the learned potential PET-MAD choosing the steps, 2 runs (79 atoms): 374 to 586 s each on 16 vCPUs (AMD EPYC).", "rev-vdW-DF2 relaxation of a slab in our DFT code (64 atoms): 23 s on 16 vCPUs (AMD EPYC).", "rev-vdW-DF2 single point on a slab in our DFT code, with a search for lower electronic states, 3 runs (64 to 79 atoms): 13 to 200 s each on 16 vCPUs (AMD EPYC).", "r²SCAN+rVV10 single point on a slab in our DFT code, with a search for lower electronic states, 2 runs (64 to 79 atoms): 83 to 110 s each on 16 vCPUs (AMD EPYC).", "optB88-vdW single point on a slab in our DFT code, with a search for lower electronic states, 2 runs (64 to 79 atoms): 24 to 40 s each on 16 vCPUs (AMD EPYC).", "RPBE single point on a slab in our DFT code, with a search for lower electronic states, 2 runs (64 to 79 atoms): 21 to 35 s each on 16 vCPUs (AMD EPYC).", "searches for saddles and their ends with a learned potential, and not DFT (79 atoms): 25 s on one shared H100.", "rev-vdW-DF2 force constants of an adsorbate by finite differences in our DFT code, 3 runs (79 atoms): 376 to 416 s each on 16 vCPUs (AMD EPYC)."]}